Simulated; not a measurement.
{"formula": "La2SnS5", "space_group": "Pbam", "property": "point defect", "of": {"defect": "Er on La's site"}, "method": {"name": "r²SCAN supercell at one k-point, searched from several starting structures in PBEsol, corrected for its size, and set against HSE06's band edges, with the 4f electrons of Er held in the core, as many as Er³⁺ has", "program": "VASP 6.6.1, with our DFT code for the band edges and the permittivity, and pydefect 0.10.1 for the correction", "known_error": "This sort of defect wasn't checked systematically, but donors' levels deeper than 0.1 eV were 0.4 eV from measured ones on average, and anion vacancies' 0.6 eV; any level at which the 4f shell of Er gains or loses an electron is missing, and so is any charge that needs one; formation energies were 0.5 eV off for Schottky and Frenkel pairs, nearly all in halides, and a like calculation of neutral oxygen vacancies was 0.8 eV off."}, "notes": ["Charges from +2 to −2 were calculated, in a supercell of 64 atoms whose images lie 11.3 Å apart. There, at one mean-value k-point, away from Γ, VASP relaxed 16 defect structures with PBEsol, and then, with r²SCAN, the best at each charge that the defect held. A relaxation stops, often at its first step in the second functional, once it is predicted to gain under 4 meV more in the first or 8 meV in the second, and that gain is counted. One that runs out of steps may have up to 50 meV left. The size correction (after Kumagai and Oba) uses a static permittivity of 22 to 27 by axis, from our DFT code's perturbation theory with r²SCAN. That functional gives this crystal a direct gap of only 0.31 eV, so the permittivity is a rough one, from a coarse k-mesh that avoids the points of high symmetry.", "The 4f electrons of Er are held in the core, so any band edge, level or trapping that they would bring is left out.", "An electron that might trap itself beside it wasn't sought. Only the nearest neighbours are listed, so longer bonds may be left out."], "caution": "The crystal's structure or ground state is in some doubt; see the notes after the results.", "structure": {"cell": {"a": 7.978, "b": 11.352, "c": 4.024}, "sites": [["La", "4g", 0.0742, 0.3312, 0], ["Sn", "2b", 0, 0, 0.5], ["S", "2d", 0, 0.5, 0.5], ["S", "4g", 0.1867, 0.0697, 0], ["S", "4h", 0.1431, 0.7987, 0.5]], "relaxed_in": "r²SCAN", "starting_structure": "a calculated one from the Materials Project"}, "values": {"host_band_gap_eV": 0.59, "stable_charges": [0], "transition_levels": [], "formation_energy_with_fermi_level_at_valence_band_top_eV": {"+2": 1.29, "0": 0.44}, "formation_energy_with_fermi_level_in_mid_gap_eV": 0.44, "growth_for_these_energies": {"favours_the_defect": "most", "chemical_potentials_from_elements_at_0_K_eV": {"Er": -6.05, "La": -6.4}, "in_equilibrium_with": ["solid SnS₂ from the Materials Project", "solid LaEr₃S₆ from the Materials Project"]}}, "ground_state": {"method": "r²SCAN", "program": "our DFT code", "energy_above_hull_meV_per_atom": 0, "magnetic_order": "none"}, "notes_on_the_results": {"notes": ["Aligned by the mean electrostatic potential, HSE06's valence-band top lies 0.30 eV below r²SCAN's, and its conduction-band bottom 0.08 eV above r²SCAN's, whose gap is 0.21 eV with the supercell's settings. These values leave out spin–orbit coupling, which hardly changes the ground state's gap. Unless it is said below, a deep level stays put while those edges move, so its depth changes by that edge's shift.", "The defect is neutral at every Fermi level, with no level in the gap. No positive state was found to be stable in the gap (though the crossing (+2/0) lies only 0.42 eV inside the valence band).", "At a charge of 0, it has 9 S at 2.74 to 3.46 Å, where La had 9 S at 2.84 to 3.31 Å.", "The remaining notes are on the crystal's structure and ground state.", "In r²SCAN, a gap as narrow as this crystal's is often half the real one, or less."]}, "run_times": {"this_property": ["Our DFT code, r²SCAN single point (16 atoms, 24 k-points): 13 s on 4 vCPUs (AMD EPYC).", "Our DFT code, HSE06 single point with band energies, 2 runs (16 atoms, 48 k-points): 2.0 min (bands at 1 k-point) and 2.6 min (bands at 4 k-points) on 32 vCPUs (AMD EPYC).", "Our DFT code, r²SCAN single point with band energies (16 atoms, 72 k-points, bands at 4 k-points): 24 s on 4 vCPUs (AMD EPYC).", "Our DFT code, r²SCAN DFPT permittivity and Born charges with their ground state (16 atoms, 30 k-points): 2.5 min on 16 vCPUs (AMD EPYC).", "Our DFT code, r²SCAN DFPT Γ-point phonons with their ground state (16 atoms, 30 k-points): 21 min on 16 vCPUs (AMD EPYC).", "pydefect, finite-size charge corrections, 14 runs: 2 to 3 s each on 4 vCPUs (AMD EPYC), summing to 37 s.", "Its runs, timed or not, include those on the perfect crystal, and any on an element, but not those behind its hull of competing phases."]}}